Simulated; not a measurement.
{"formula": "Rb3LaDy2Te6", "space_group": "C2/m", "property": "effective masses", "method": {"name": "r²SCAN+rVV10 without spin–orbit coupling or phonons, as the bare bands' conductivity masses, averaged over each edge's carriers at 300 K", "program": "Our DFT code and BoltzTraP2 26.3.1", "known_error": "We have no test with 4f electrons in the core, and in our tests against HSE06 with spin–orbit coupling, r²SCAN's mean masses were 8% off for the electrons of 12 semiconductors and 13% off for the holes of nine, which were mostly too light."}, "notes": ["A carrier's mass is the harmonic mean over directions.", "The distance to the next band is the least at one k-point, among the states within 0.1 eV of the edge.", "Spin–orbit coupling on its heavy atoms can change the masses markedly.", "Real 4f levels, which are left out, can lie within the gap, and then take the place of a band edge.", "Coordinates of k are in the reciprocal axes of the conventional cell.", "The remaining notes are on the crystal's structure and ground state.", "Dy is calculated as trivalent, with its 4f electrons held in the core, so their moment and levels are left out. Its PAW file is pslibrary's, regenerated with an added f projector that was set by agreement with VASP.", "The ground state leaves out spin–orbit coupling, which may narrow its gap.", "The gap in r²SCAN+rVV10 is typically 20 to 30% too narrow, by our tests."], "values": {"electron_mass_mₑ": 0.53, "electron_masses_by_direction_mₑ": {"along b": 0.47, "at 2° from a": 0.48, "at 2° from the normal to the ab plane": 0.71}, "electron_density_of_states_mass_mₑ": 1.4, "effective_density_of_conduction_states_at_300_K_per_cm3": 4e+19, "conduction_bottom_at": "zone-boundary point k = (0, 1, 0)", "distance_to_the_next_conduction_band_eV": 0.17, "hole_mass_mₑ": 0.61, "hole_masses_by_direction_mₑ": {"along a": 0.44, "along b": 0.44, "normal to the ab plane": 2.7}, "hole_density_of_states_mass_mₑ": 1.1, "effective_density_of_valence_states_at_300_K_per_cm3": 3.1e+19, "valence_top_at": "Γ", "distance_to_the_next_valence_band_eV": 0.0}, "structure": {"cell": {"a": 7.889, "b": 13.666, "c": 8.833, "beta": 107.35}, "sites": [["Rb", "2a", 0, 0, 0], ["Rb", "4g", 0, 0.337, 0], ["La", "2d", 0, 0.5, 0.5], ["Dy", "4h", 0, 0.1672, 0.5], ["Te", "4i", 0.2225, 0, 0.7031], ["Te", "8j", 0.2409, 0.3275, 0.7047]], "relaxed_in": "r²SCAN+rVV10", "starting_structure": "a calculated one from the Alexandria database"}, "ground_state": {"method": "r²SCAN+rVV10", "program": "our DFT code", "energy_above_hull_meV_per_atom": 4, "magnetic_order_without_4f_moments": "none"}, "notes_on_the_results": {"notes": ["Two bands meet at the valence top, to within 5 meV."]}, "run_times": {"this_property": ["Our DFT code, r²SCAN+rVV10 single point with band energies, 6 runs (12 atoms, 3×3×3 k-mesh): from 9 s (bands at 38 k-points) to 56 s (bands at 320 k-points) on 16 vCPUs (Intel Xeon), summing to 3.0 min.", "BoltzTraP2, band interpolation and Boltzmann transport (12 atoms, 6 bands, 772 irreducible k-points): 21 s on 4 vCPUs (AMD EPYC).", "Together these used 50 vCPU-minutes."]}}